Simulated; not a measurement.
{"formula": "HfTaW4", "space_group": "F-43m", "property": "relaxed structure and formation energy", "method": {"name": "r²SCAN", "program": "dft", "known_error": "On alloys and other crystals with few anions or none in our tests, it missed measured formation enthalpies by 0.05 eV per atom and volumes by 1.5% on average. Its competing phases and elements may have used any of our builds. Put on one zero, their energies agreed within 0.13 meV per atom in nine of ten, but about one magnetic run in fifty ended in another state."}, "notes": ["A learned potential took the relaxation's first steps, and DFT finished it. No distortion of lower symmetry was looked for, except any that an order of spins or orbitals brings, so the crystal may be unstable against one.", "The values with spin–orbit coupling rest on a further run, with no atom moved. All the others leave it out.", "The hull is built from a list of measured and predicted phases of these elements, in the same method. Most of those were relaxed by a learned potential and then loosely by DFT, which in a few left the potential's cell as it was.", "In our tests the cohesive energies of 22 transition metals missed by 0.4 eV per atom on average, and a compound carries its elements' errors in proportion.", "The states at the Fermi level are averaged over about 0.1 eV.", "The formation energy is relative to hcp Hf, bcc Ta and bcc W.", "Our list of phases has no other structure of this formula, so none was compared."], "values": {"formation_energy_eV_per_atom": -0.071, "energy_above_hull_meV_per_atom": 71, "cohesive_energy_eV_per_atom": 7.77, "band_gap_eV": 0.0, "states_at_fermi_level_per_eV_per_atom": 0.41, "unenhanced_sommerfeld_coefficient_mJ_per_K2_per_mol_of_atoms": 0.97, "density_g_per_cm3": 17.12, "volume_Å3_per_atom": 17.7, "magnetic_order": "none", "formation_energy_with_spin_orbit_eV_per_atom": -0.069, "band_gap_with_spin_orbit_eV": 0.0, "states_at_fermi_level_with_spin_orbit_per_eV_per_atom": 0.46, "dimensions_of_bonding": 3, "is_polar": false, "nearest_neighbours_Å": {"W–W": 2.66, "Hf–W": 3.12, "Ta–W": 3.12}, "neighbours": {"Hf": "12 W at 3.12 Å and 4 Ta at 3.25 Å", "Ta": "12 W at 3.12 Å and 4 Hf at 3.25 Å", "W": "6 W at 2.66 Å, 3 Ta at 3.12 Å and 3 Hf at 3.12 Å [icosahedron]"}, "lowest_mixture_of_other_formulas": [{"formula": "HfW2", "space_group": "Fd-3m", "share_of_atoms": 0.5, "formation_energy_eV_per_atom": -0.166, "structure_is_from": "the Materials Project"}, {"formula": "TaW2", "space_group": "I4/mmm", "share_of_atoms": 0.5, "formation_energy_eV_per_atom": -0.119, "structure_is_from": "OQMD"}], "energy_above_that_mixture_meV_per_atom": 71}, "structure": {"cell": {"a": 7.517}, "sites": [["Hf", "4a", 0, 0, 0], ["Ta", "4c", 0.25, 0.25, 0.25], ["W", "16e", 0.6249, 0.6249, 0.6249]], "relaxed_in": "r²SCAN", "before_relaxation": {"source": "a calculated one from the Alexandria database", "space_group": "F-43m", "cell": {"a": 7.558}, "sites": [["Hf", "4a", 0, 0, 0], ["Ta", "4c", 0.25, 0.25, 0.25], ["W", "16e", 0.6249, 0.6249, 0.6249]]}}, "notes_on_the_results": {"notes": ["No lower state came from starting with parallel spins."]}, "run_times": {"relaxation_and_ground_state": ["The learned potential PET-MAD, first guess at the structure, which DFT may not use (6 atoms): 14 s on 4 vCPUs (Intel Xeon).", "r²SCAN single point, 5 runs (6 atoms): from 6 s (7×7×7 k-mesh, light settings) to 10 s (1,024 k-points) on 4 vCPUs (AMD EPYC), summing to 42 s.", "r²SCAN relaxation (6 atoms, 7×7×7 k-mesh, 5 steps): 11 s on 4 vCPUs (AMD EPYC).", "r²SCAN single point with band energies (6 atoms, 432 k-points, bands at 83 k-points): 13 s on 4 vCPUs (AMD EPYC).", "r²SCAN single point with density of states (6 atoms, 6×6×6 k-mesh, 12×12×12 k-mesh for the density of states): 12 s on 4 vCPUs (AMD EPYC).", "r²SCAN+SOC single point with density of states (6 atoms, 6×6×6 k-mesh, 12×12×12 k-mesh for the density of states): 11 s on 16 vCPUs (AMD EPYC).", "Together these used 9.1 vCPU-minutes."]}}